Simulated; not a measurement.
{"what": "The passage of one Hf atom through monolayer 1T-PtS₂ with two S vacancies, one in each face and as close as they can be.", "series": ["Metals through monolayer 1T-PtS₂ with two S vacancies, one in each face and as close as they can be (the metal changes)", "Hf through openings in monolayer 1T-PtS₂ (the opening changes)", "Hf through sheets with two chalcogen vacancies, one in each face and as close as they can be (the sheet changes)"], "method": "Plane-wave PAW DFT in our DFT code, with a smooth cutoff about 570 eV, Gaussian smearing of 0.01 eV, a dipole correction and a search for lower electronic states at each minimum and top. Structures, and every value that names no other method, are from r²SCAN+rVV10 on Γ alone, at its own lattice constant. The values of HSE06+rVV10, rev-vdW-DF2, RPBE are single points at those structures, and not their own minima or saddles. HSE06's rVV10 has our DFT code's own fitted damping. RPBE has no dispersion. Each value under energies includes the change that r²SCAN+rVV10 gave on a Γ-centred 3×3 k-mesh. The periodic cell is neutral, with one guest, and the sheet free-standing, with no substrate, metal film or field. Energies are static, with no zero-point or thermal terms, and with collinear spin and no spin–orbit coupling.", "search": "The learned potential PET-MAD-S 1.6 proposed the structures: it dropped the atom on up to ten spots of each face (or of one, where they're alike) and put it at 16 random places in the sheet, all within 3.3 Å of the defect's middle, and relaxed 14 ways through, of which 2 had their minima relaxed in DFT. The minima and tops given here were then relaxed in r²SCAN+rVV10, with every atom free and the cell fixed, the tops by a climbing elastic band. The atom was also dropped into the widest channel, and straight over the potential's best landing, in r²SCAN+rVV10 itself. The path is the lowest over all those hops, which may be joined through copies by symmetry. Hops that looked far lower than the highest weren't climbed. No path was tried on which the atom stays behind in place of one of the sheet's, so a lower route may exist. As the faces are alike, r²SCAN+rVV10 also climbed a band, with no proposal, from one or more of the stops on the lowest path found until then to the same stop turned over, so that the way out could be a copy of the way in.", "lab_check": "The barriers are unchecked, as we found no measured one for a metal's passage through a known opening. Against related measurements, mostly on supported sheets or bulk crystals, r²SCAN+rVV10 missed two of our marks. Taking a top under the free atom's energy plus 0.3 eV as passable, it gave 4 of 5 reported outcomes (3 of them inferred with DFT's help), but not the only one that was blocked, Au at bilayer silica. For K on graphene it gave a binding 46% (0.46 eV) stronger, and a height just over 7% lower, than those on graphite, against marks of 25% and 7%. It met our marks on 6 bond lengths in graphene's holes (1.2% off on average; 4 are EXAFS fits of N-doped carbon powders) and on adatoms' sites and magnetism (5 of 6 right, but not Co's site).", "known_errors": "The search can miss a lower path or minimum. A second one, with other random starts and twice the effort, moved 5 of 58 random cases' barriers by over 0.1 eV: one down by 0.4 eV (53%), and four up by 8 to 14%. Another learned potential led DFT to a barrier over 0.1 eV lower in 2 of 27 (by 4 to 5%), and to such a deeper minimum in 1 of 28 (by 7% of its binding). Cells about twice as large moved 10 barriers by 0.05 eV on average (1.5% of their mean, but 45% of the smallest), and their binding energies by up to 7%, though the cases that depend most on the k-mesh weren't among them. In 4 cases VASP, on the same structures, differed by up to 0.02 eV in the barrier (at most 8%) and up to 0.13 eV in the binding energy (29% of that one).", "definitions": "A minimum counts if the guest has pulled none of the sheet's atoms from its place and lies within 4.1 Å of the defect's axis, or else only where no other was found. A landing is the lowest such one that an atom dropped from that side relaxed into, which can lie within the sheet, or at which the proposed paths stopped at over 1.8 Å from the middle on that side, if the way from there has the same top. A barrier is the path's top over that landing, so it leaves out the energy to get away again afterwards. The binding energy is the free atom's and the empty sheet's, less that of the deepest minimum that counts, which needn't lie on the path. A height is over the sheet's middle plane, as that lies about the atom. The solid metal is hcp Hf.", "empty_sheet": {"cell": "Pt16S30", "unstrained_lattice_constant_A": 3.524, "faces_are_alike": true, "widest_straight_channel_radius_to_the_nuclei_A": 1.9, "cell_moment_muB": {"r²SCAN+rVV10": 0.0, "HSE06+rVV10": 0.0, "rev-vdW-DF2": 0.0, "RPBE": 0.0}, "highest_filled_and_lowest_empty_level_from_the_upper_vacuum_eV": {"r²SCAN+rVV10": [-6.14, -5.29], "HSE06+rVV10": [-6.33, -5.17]}, "about": "This is the lowest form that was found from starts near the plain cut. One whose atoms have hopped to other sites could be lower.", "largest_move_as_the_opening_relaxed_A": 0.17}, "free_atom_moment_muB": {"r²SCAN+rVV10": 2.0, "HSE06+rVV10": 2.0, "rev-vdW-DF2": 2.0, "RPBE": 2.0}, "outcome": "A trap lies on the path, out of which the atom has to climb about 2.2 eV in r²SCAN+rVV10, more than the barrier from above. A negative barrier means that those single points put the top's structure under the landing's, so that they show no barrier at that structure. In r²SCAN+rVV10 the opening holds the atom 2.7 eV more tightly than the perfect sheet does, so getting away costs more than passing.", "energies": {"barrier_from_above_eV": {"r²SCAN+rVV10": 0.01, "HSE06+rVV10": 0.04, "rev-vdW-DF2": -0.06, "RPBE": -0.05}, "binding_energy_eV": {"r²SCAN+rVV10": 8.49, "HSE06+rVV10": 8.64, "rev-vdW-DF2": 8.0, "RPBE": 7.3}, "top_over_the_free_atom_eV": {"r²SCAN+rVV10": -8.14, "HSE06+rVV10": -8.19, "rev-vdW-DF2": -7.68, "RPBE": -6.9}, "top_over_the_deepest_minimum_eV": {"r²SCAN+rVV10": 0.34, "HSE06+rVV10": 0.45, "rev-vdW-DF2": 0.32, "RPBE": 0.4}, "deepest_minimum_over_the_solid_metal_eV": {"r²SCAN+rVV10": -1.8}, "top_over_the_solid_metal_eV": {"r²SCAN+rVV10": -1.45}, "deepest_minimum_over_an_adatom_on_the_perfect_sheet_eV": {"r²SCAN+rVV10": -2.66, "HSE06+rVV10": -2.73, "rev-vdW-DF2": -2.48, "RPBE": -2.62}, "top_over_an_adatom_on_the_perfect_sheet_eV": {"r²SCAN+rVV10": -2.31, "HSE06+rVV10": -2.28, "rev-vdW-DF2": -2.16, "RPBE": -2.21}}, "agreement": {"barrier_from_above": "The 4 functionals span 0.10 eV, and differ in sign.", "binding_energy": "The 4 functionals span 1.34 eV (16% of r²SCAN+rVV10's value), and agree on the sign.", "top_over_the_free_atom": "The 4 functionals span 1.29 eV (16% of r²SCAN+rVV10's value), and agree on the sign."}, "landing_from_above": {"height_A": 1.14, "nearest_neighbours_A": {"S": [2.44, 2.45, 2.54, 2.75], "Pt": [2.52, 2.78, 3.01]}, "guest_hirshfeld_moment_muB": 0.0, "guest_bader_charge_e": 2.07, "sheet_bonds_opened": ["Pt–S from 2.41 to 4.20 Å", "Pt–S from 2.40 to 3.26 Å"], "sheet_bonds_made": ["Pt–Pt from 3.18 to 2.76 Å", "Pt–Pt from 3.39 to 2.68 Å"], "largest_move_of_a_sheet_atom_A": 1.26, "cell_moment_muB": {"r²SCAN+rVV10": 0.0, "HSE06+rVV10": 2.0, "rev-vdW-DF2": 0.0, "RPBE": 0.0}, "highest_filled_and_lowest_empty_level_from_the_upper_vacuum_eV": {"r²SCAN+rVV10": [-5.63, -5.28], "HSE06+rVV10": [-6.01, -5.1]}}, "deepest_minimum": {"height_A": 0.8, "nearest_neighbours_A": {"S": [2.45, 2.45, 2.51, 2.6], "Pt": [2.56, 2.82, 2.84]}, "guest_hirshfeld_moment_muB": 0.0, "guest_bader_charge_e": 2.12, "sheet_bonds_opened": ["Pt–S from 2.41 to 3.67 Å", "Pt–S from 2.41 to 4.40 Å", "Pt–S from 2.39 to 3.56 Å"], "largest_move_of_a_sheet_atom_A": 1.29, "cell_moment_muB": {"r²SCAN+rVV10": 0.0, "HSE06+rVV10": 0.0, "rev-vdW-DF2": 0.0, "RPBE": 0.0}, "highest_filled_and_lowest_empty_level_from_the_upper_vacuum_eV": {"r²SCAN+rVV10": [-5.86, -5.01], "HSE06+rVV10": [-6.07, -4.86]}}, "top_of_the_path": {"height_A": 1.12, "nearest_neighbours_A": {"S": [2.45, 2.45, 2.57, 2.77], "Pt": [2.5, 2.79, 3.03]}, "guest_hirshfeld_moment_muB": 0.01, "guest_bader_charge_e": 2.07, "sheet_bonds_opened": ["Pt–S from 2.41 to 4.20 Å", "Pt–S from 2.40 to 3.23 Å"], "sheet_bonds_made": ["Pt–Pt from 3.18 to 2.76 Å", "Pt–Pt from 3.39 to 2.68 Å"], "largest_move_of_a_sheet_atom_A": 1.28, "cell_moment_muB": {"r²SCAN+rVV10": 0.0, "HSE06+rVV10": 0.0, "rev-vdW-DF2": 0.0, "RPBE": 0.0}, "highest_filled_and_lowest_empty_level_from_the_upper_vacuum_eV": {"r²SCAN+rVV10": [-5.59, -5.45], "HSE06+rVV10": [-5.89, -5.29]}, "energy_of_bending_the_sheet_alone_eV": 4.04}, "lower_minimum_with_an_atom_of_the_sheet_out_of_its_place": {"under_the_deepest_that_counts_eV": 1.73, "height_A": 0.03, "from_the_axis_A": 2.08, "nearest_neighbours_A": {"S": [2.41, 2.5, 2.51, 2.54], "Pt": [2.54, 3.26, 3.3]}, "sheet_bonds_opened": ["Pt–S from 2.41 to 5.02 Å", "Pt–S from 2.41 to 3.68 Å", "Pt–S from 2.35 to 3.47 Å", "Pt–S from 2.35 to 3.46 Å"], "sheet_bonds_made": ["Pt–Pt from 3.18 to 2.55 Å", "Pt–Pt from 3.39 to 2.56 Å"]}, "lower_minimum_away_from_the_opening": {"under_the_deepest_that_counts_eV": 0.3, "height_A": 0.48, "from_the_axis_A": 4.13, "nearest_neighbours_A": {"S": [2.44, 2.5, 2.54, 2.54, 2.66], "Pt": [2.62, 3.12, 3.28]}, "sheet_bonds_opened": ["Pt–S from 2.39 to 3.63 Å", "Pt–S from 2.41 to 4.78 Å", "Pt–S from 2.39 to 3.82 Å"]}, "path": {"about": "From above to below, in r²SCAN+rVV10, without the finer mesh. Energies count from the landing from above, and the images' include the smearing's entropy.", "steps": [{"minimum_eV": 0.0, "height_A": 1.14, "nearest_neighbours_A": {"S": [2.44, 2.45, 2.54, 2.75], "Pt": [2.52, 2.78, 3.01]}}, {"hop": "climbed", "top_eV": 0.01, "images_height_A": [1.14, 1.12, 1.07, 0.92, 0.74, 0.53, 0.34, 0.17, 0.03], "images_eV": [0.0, 0.01, -0.36, -0.76, -1.26, -1.73, -1.97, -2.13, -2.19], "images_cell_moment_muB": [0.0, 0.0, 0.0, 0.0, 0.0, 0.0, 0.0, 0.0, 0.0]}, {"minimum_eV": -2.19, "height_A": 0.03, "nearest_neighbours_A": {"S": [2.41, 2.5, 2.51, 2.54], "Pt": [2.54, 3.26, 3.3]}}, {"hop": "climbed", "top_eV": -0.6, "images_height_A": [0.03, 0.0, -0.15, -0.33, -0.46, -0.41, -0.34, -0.25, -0.03], "images_eV": [-2.19, -1.76, -0.6, -0.85, -1.06, -1.09, -1.38, -1.97, -2.19], "images_cell_moment_muB": [0, 0, 0, 0, 0, 0, 0, 0, 0]}, {"minimum_eV": -2.19, "height_A": -0.03, "nearest_neighbours_A": {"S": [2.41, 2.5, 2.51, 2.54], "Pt": [2.54, 3.26, 3.3]}}, {"hop": "a copy of another by symmetry", "top_eV": 0.01, "images_height_A": [-0.03, -0.17, -0.34, -0.53, -0.74, -0.92, -1.07, -1.12, -1.14], "images_eV": [-2.19, -2.13, -1.97, -1.73, -1.26, -0.76, -0.36, 0.01, 0.0], "images_cell_moment_muB": [0.0, 0.0, 0.0, 0.0, 0.0, 0.0, 0.0, 0.0, 0.0]}, {"minimum_eV": 0.0, "height_A": -1.14, "nearest_neighbours_A": {"S": [2.44, 2.45, 2.54, 2.75], "Pt": [2.52, 2.78, 3.01]}}], "crosses_this_far_from_the_axis_A": 2.3, "higher_paths_tops_eV": [0.08, 0.35]}, "structures": {"about": "Cartesian positions in Å, from r²SCAN+rVV10, of the guest and of 24 of the sheet's atoms about its way.", "cell": [[14.094, 0.0, 0.0], [-7.047, 12.206, 0.0], [0.0, 0.0, 16.0]], "empty": ["Pt -0.80 1.38 0.00", "Pt -2.62 4.54 0.00", "S -0.84 3.47 1.19", "S -2.58 2.47 -1.19", "Pt 0.80 -1.38 0.00", "S 2.58 -2.47 1.19", "S 0.84 -3.47 -1.19", "Pt 2.59 1.50 -0.08", "S 4.33 0.50 1.22", "S 2.55 -0.49 -1.29", "Pt 0.87 4.53 -0.05", "S 2.60 3.50 1.22", "S 0.85 2.45 -1.29", "S -0.89 5.57 -1.29", "Pt 4.35 -1.51 -0.05", "S 4.42 2.55 -1.22", "S 2.65 5.58 -1.25", "Pt -4.35 1.51 0.05", "S -2.55 0.49 1.29", "S -4.33 -0.50 -1.22", "S -4.38 3.56 1.29", "Pt -2.59 -1.50 0.08", "S -0.85 -2.45 1.29", "S -2.60 -3.50 -1.22"], "landing_from_above": ["Hf 0.02 1.75 1.05", "Pt -1.02 0.51 -0.88", "Pt -2.65 4.59 0.00", "S -1.02 3.89 1.61", "S -2.70 2.53 -1.32", "Pt 0.93 -1.26 -0.05", "S 2.67 -2.50 1.17", "S 0.87 -3.41 -1.29", "Pt 2.58 1.33 0.03", "S 4.38 0.46 1.24", "S 2.71 -0.51 -1.35", "Pt 0.82 4.51 0.16", "S 2.11 3.05 1.67", "S 0.77 2.33 -1.20", "S -0.81 5.57 -1.20", "Pt 4.44 -1.53 -0.06", "S 4.38 2.60 -1.12", "S 2.60 5.47 -1.12", "Pt -4.38 1.57 0.05", "S -2.48 0.59 1.22", "S -4.37 -0.46 -1.20", "S -4.41 3.62 1.25", "Pt -2.61 -1.45 0.05", "S -0.78 -2.35 1.20", "S -2.63 -3.46 -1.22"], "deepest_minimum": ["Hf -3.02 1.90 0.60", "Pt -0.30 1.15 0.51", "Pt -2.72 4.62 -0.13", "S -0.99 3.40 1.25", "S -2.79 2.69 -1.70", "Pt 0.78 -1.42 0.15", "S 2.68 -2.46 1.27", "S 0.84 -3.52 -1.10", "Pt 2.59 1.51 -0.02", "S 4.40 0.50 1.21", "S 2.48 -0.50 -1.20", "Pt 0.79 4.51 -0.02", "S 2.55 3.52 1.27", "S 0.76 2.36 -1.13", "S -0.92 5.57 -1.33", "Pt 4.37 -1.50 -0.07", "S 4.31 2.58 -1.23", "S 2.56 5.56 -1.19", "Pt -4.82 1.39 -1.14", "S -1.91 0.15 1.92", "S -4.02 -0.74 -1.25", "S -4.39 3.84 1.42", "Pt -2.43 -1.58 0.32", "S -0.74 -2.60 1.49", "S -2.57 -3.49 -1.08"], "top_of_the_path": ["Hf 0.01 1.73 1.02", "Pt -1.01 0.50 -0.90", "Pt -2.65 4.59 0.00", "S -1.01 3.89 1.59", "S -2.69 2.50 -1.30", "Pt 0.93 -1.26 -0.07", "S 2.67 -2.50 1.16", "S 0.87 -3.43 -1.29", "Pt 2.58 1.34 0.00", "S 4.38 0.46 1.23", "S 2.72 -0.51 -1.37", "Pt 0.82 4.51 0.14", "S 2.12 3.06 1.64", "S 0.78 2.33 -1.23", "S -0.82 5.57 -1.21", "Pt 4.44 -1.53 -0.06", "S 4.39 2.61 -1.14", "S 2.60 5.48 -1.12", "Pt -4.38 1.57 0.07", "S -2.50 0.59 1.28", "S -4.37 -0.45 -1.19", "S -4.41 3.63 1.26", "Pt -2.61 -1.43 0.06", "S -0.77 -2.34 1.19", "S -2.63 -3.45 -1.21"]}, "run_times": ["relaxation with r²SCAN+rVV10 in our DFT code (3 atoms): 8 s on 8 vCPUs (AMD EPYC).", "starting structures, relaxed by the learned potential PET-MAD-S 1.6 (46 atoms): 41 s on 4 vCPUs (AMD EPYC).", "r²SCAN+rVV10 relaxations in our DFT code, with searches for lower electronic states, 28 runs (46 to 47 atoms): 76 to 2,105 s each on 16 vCPUs (AMD EPYC, Intel Xeon).", "a search for resting places and paths, by the learned potential PET-MAD-S 1.6 (47 atoms): 903 s on 8 vCPUs (Intel Xeon).", "r²SCAN+rVV10 climbing elastic band in our DFT code, with a search for lower electronic states at its top, 7 runs (47 atoms): 276 to 1,408 s each on 16 vCPUs (AMD EPYC, Intel Xeon).", "single points in our DFT code, with searches for lower electronic states, by r²SCAN+rVV10, rev-vdW-DF2, RPBE, 5 runs (1 to 47 atoms): 104 to 1,471 s each on 16 vCPUs (AMD EPYC, Intel Xeon).", "HSE06+rVV10 single point in our DFT code, started from r²SCAN+rVV10's, with searches for lower electronic states, 3 runs (47 atoms): 41 to 46 s each on one H100.", "single points in our DFT code, with searches for lower electronic states, by r²SCAN+rVV10 (46 atoms): 236 s on 16 vCPUs (Intel Xeon).", "HSE06+rVV10 single point in our DFT code, started from r²SCAN+rVV10's, with searches for lower electronic states, 2 runs (1 to 46 atoms): 15 to 42 s each on one H200.", "r²SCAN+rVV10 relaxation of the solid metal in our DFT code (2 atoms): 32 s on 8 vCPUs (AMD EPYC)."]}